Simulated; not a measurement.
{"formula": "TiOsGe", "space_group": "Ima2", "property": "electric field gradients and quadrupole couplings", "method": {"name": "r²SCAN", "program": "dft", "known_error": "These runs use's own PAW data, which differ from the ground state's."}, "notes": ["The gradients are for atoms at rest. Vzz is the tensor's principal value of largest size. A coupling is the size of eQVzz/h, for the isotope's tabulated quadrupole moment Q (Stone, IAEA, INDC(NDS)-0833, 2021). A site's number counts its element's sites in the structure's order.", "Spin–orbit coupling is left out, which can move the gradients at and beside Os. In our tests it moved some heavy elements' by next to nothing, and Bi's in Bi₂Se₃ by over half."], "structure": {"cell": {"a": 7.227, "b": 11.333, "c": 6.577}, "sites": [["Ti", "4b", 0.25, 0.0008, 0], ["Ti", "4b", 0.25, 0.2294, 0.3445], ["Ti", "4b", 0.25, 0.6948, 0.881], ["Os", "4a", 0, 0, 0.3305], ["Os", "8c", 0.0414, 0.6262, 0.2081], ["Ge", "4b", 0.25, 0.0387, 0.5895], ["Ge", "8c", 0.0065, 0.6671, 0.5801]], "relaxed_in": "r²SCAN", "starting_structure": "a calculated one from the Materials Project"}, "values": {"sites": {"Ti1": {"Vzz_1e21_V_per_m2": -2.77, "asymmetry": 0.34, "isotope": "49Ti", "quadrupole_coupling_size_MHz": 16.6, "highest_NQR_line_MHz": 3.51}, "Ti2": {"Vzz_1e21_V_per_m2": 1.53, "asymmetry": 0.1, "isotope": "49Ti", "quadrupole_coupling_size_MHz": 9.12, "highest_NQR_line_MHz": 1.95}, "Ti3": {"Vzz_1e21_V_per_m2": -4.18, "asymmetry": 0.56, "isotope": "49Ti", "quadrupole_coupling_size_MHz": 25.0, "highest_NQR_line_MHz": 5.18}, "Os1": {"Vzz_1e21_V_per_m2": 20.5, "asymmetry": 0.16, "Vzz_axis": "at 80° to its shortest bond (to Ge)", "isotope": "189Os", "quadrupole_coupling_size_MHz": 427, "highest_NQR_line_MHz": 214}, "Os2": {"Vzz_1e21_V_per_m2": 6.98, "asymmetry": 0.43, "Vzz_axis": "at 66° to its shortest bond (to Ge)", "isotope": "189Os", "quadrupole_coupling_size_MHz": 145, "highest_NQR_line_MHz": 74.7}, "Ge1": {"Vzz_1e21_V_per_m2": -7.43, "asymmetry": 0.2, "isotope": "73Ge", "quadrupole_coupling_size_MHz": 35.2, "highest_NQR_line_MHz": 5.85}, "Ge2": {"Vzz_1e21_V_per_m2": 4.78, "asymmetry": 0.09, "isotope": "73Ge", "quadrupole_coupling_size_MHz": 22.7, "highest_NQR_line_MHz": 3.78}}}, "ground_state": {"method": "r²SCAN", "program": "dft", "energy_above_hull_meV_per_atom": 0, "magnetic_order": "none"}, "notes_on_the_results": {"notes": ["By Löwdin's projections in the DFT code, Os1's d orbitals hold 7.18 electrons, and dxy + dx²−y² − (dxz + dyz)/2 − dz² is −0.10, with z along the axis of Vzz; Os2's d orbitals hold 7.16 electrons, and dxy + dx²−y² − (dxz + dyz)/2 − dz² is +0.02, with z along the axis of Vzz. These counts move charge from anions to cations, so they compare only between sites with like neighbours, and to about 0.03 electron. A positive imbalance makes Vzz more positive, but uneven p orbitals, which aren't counted, often outweigh it.", "At Ti1, Ti2, Ti3, Ge1 and Ge2, a coarser mesh of k-points may change the gradient by up to a quarter, or by 0.04 × 10²¹ V/m² where it is small.", "We haven't compared a gradient at Os1 and Os2 with measurement, so the known error doesn't cover it."]}, "run_times": {"this_property": ["r²SCAN single point with electric field gradients (18 atoms, 720 k-points): 4.0 min on 4 vCPUs (Intel Xeon).", "r²SCAN single point with electric field gradients on a coarser k-mesh as a check (18 atoms, 384 k-points): 2.1 min on 4 vCPUs (Intel Xeon).", "r²SCAN single point (18 atoms, 384 k-points): 42 s on 16 vCPUs (AMD EPYC).", "Together these used 36 vCPU-minutes."]}}